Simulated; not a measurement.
{"step": "Al(N(CH3)2)2(hfac)* → Al(N(CH3)2)2* + hfac*", "abbreviations": {"hfac": "hexafluoroacetylacetonate, C5HO2F6"}, "face": "η₂-CuAl(001)", "about": "Part of a network of reactions for the thermal atomic layer deposition of CuAl on itself. The slab was cut from the crystal at rev-vdW-DF2's lattice (a = 12.064, b = 4.085, c = 6.914 Å), and is 11.3 Å thick, with its lowest 70% of atoms held and Al and Cu outermost. That cell is monoclinic, with β = 124.9°. In rev-vdW-DF2 it had the lowest surface energy of 43 endings of 6 low-index faces that aren't polar, each in its smallest cell, at chemical potentials midway between those of the film's equilibria with its two neighbouring solids. In rev-vdW-DF2's tests of this slab with Cl, CO and an adatom, a finer k-mesh than the energies' moved an energy of adsorption by up to 0.02 eV (1.6%), a wider cell (where the site was the same) by 0.01 eV (1.1%), and more held layers by 0.05 eV (3.6%), where the percentages are of those energies' mean size. The film is taken to be this form of the crystal, though it may grow in another, or be amorphous.", "method": "Plane-wave PAW DFT in our DFT code. rev-vdW-DF2 made the structures and vibrations, from starts that learned potentials proposed, and r²SCAN+rVV10, optB88-vdW and RPBE are single points on those structures. optB88-vdW is close kin to rev-vdW-DF2, so their agreement shows little, and RPBE has no dispersion, so it binds large fragments too weakly. A star marks what is adsorbed. Each fragment is alone in its cell on a clean face, where a film that grows is crowded and rough. Energies are electronic, with no zero-point energy unless they say so. The slab is Al72Cu66, with its lowest 96 atoms held, in a cell of 1.48 nm² by 30 Å, with a dipole correction. Its k-mesh is 2×2 shifted for structures and 3×3 shifted for energies, which are extrapolated from a Gaussian smearing of 0.2 eV. Each energy had a search for lower electronic states. rev-vdW-DF2's also tested for a magnet, and the other methods have spin only where it found one. Wavenumbers are with the slab held still, so by the reduced mass the stretch of a bond to one of its atoms is too low, by up to about half where that atom is much the lighter. Reactants and products are each at their lowest found, and apart, from runs that aren't among those timed here. Free molecules and solids were relaxed in rev-vdW-DF2 too, in cells and meshes of their own, and each method has one cutoff for them and the slab. Atoms count as bonded within 1.22 times the sum of their covalent radii plus 0.1 Å, and hollows of different stacking aren't told apart.", "search": "The learned potential PET-MAD began 32 scans, and refined the lowest, which it also tried at 24 other places. Another learned potential climbed from 32 copies of the lowest tops. DFT tried 1 of the lowest paths, and a lower one may exist. Moves between sites and conformers are taken to be faster than the step. One calculator jumped between all these structures, which is the likely cause of any warning on its trajectory's energy.", "known_errors": ["Against 15 barriers of small molecules on Ru, Rh, Ir and NiAl, derived from measurements (three are those of functionals that match molecular beams, one of them RPBE), the mean absolute error was 0.41 eV (46% of the mean size) in rev-vdW-DF2, 0.50 (55%) in r²SCAN+rVV10, 0.35 (39%) in optB88-vdW and 0.16 (18%) in RPBE. On average rev-vdW-DF2 put the 7 from the gas 0.56 eV (77%) too low, the 5 splittings on the surface 0.29 eV (31%) too low and the 3 recombinations 0.28 eV (22%) too high. In rev-vdW-DF2, 29 differences between them of over 0.2 eV (0.87 on average) were 58% off, and 86% had the right sign. So rev-vdW-DF2 missed our pass mark (0.2 eV and 25%, with differences under 50% off and 85% right in sign). RPBE met it. Trends between faces are barely tested. No measured case had a halogen, a precursor or a large ligand, or was on Mo or a silicide.", "In all 26 whole reactions that were checked against tabulated enthalpies (of metal halides, carbonyls and RuO₄), all four methods put the way from the gaseous precursor to the film too far uphill, by a mean 1.6 to 1.9 eV a molecule (47% to 57% of the mean size). Their spread doesn't show this error, and how it's shared among the steps is unknown.", "A random 162 steps were searched again on PET-MAD alone, about three times as hard and from another seed. In rev-vdW-DF2 its top was over 0.1 eV lower (about 14% of a typical barrier) in 24, and that much higher in 11. Only 10 of the lower ones were converged saddles that lead to the products, and those were at most 0.5 eV lower.", "As a test of the program alone, VASP made r²SCAN+rVV10 single points on the same structures for 1099 steps of smaller fragments without spin. Its barriers differed from our DFT code's by a mean 0.004 eV (0.6% of their mean size), and by at most 0.03."], "outcome": "The top is a saddle that was converged on DFT's forces, with a negative curvature along its mode. DFT relaxations from its two sides gave the structures before and after it. Those could stop at 0.05 eV/Å, so either may be a shelf and no true minimum.", "top_above_the_reactants_eV": {"rev-vdW-DF2": 0.82, "r²SCAN+rVV10": 0.99, "optB88-vdW": 0.84, "RPBE": 0.75, "range": "0.24 eV, 28% of their mean size (0.17 eV without RPBE)"}, "top_above_the_free_molecule_eV": {"rev-vdW-DF2": -2.96, "r²SCAN+rVV10": -3.15, "optB88-vdW": -3.27, "RPBE": -0.41, "range": "2.86 eV, 117% of their mean size (0.31 eV without RPBE)", "signs": "agree"}, "reaction_energy_eV": {"rev-vdW-DF2": 0.16, "r²SCAN+rVV10": 0.31, "optB88-vdW": 0.2, "RPBE": -0.04, "range": "0.35 eV, 197% of their mean size (0.15 eV without RPBE)", "signs": "differ, but only by RPBE's"}, "rates": {"about": "By transition-state theory, at kT/h over the highest in free energy of the top and the two sides, with no tunnelling, diffusion or count of equivalent paths. Where two fragments meet, a constant is per site, and is to be multiplied by both coverages. The adsorbate's atoms vibrate harmonically on a rigid slab, with imaginary modes and those under 50 cm⁻¹ raised to that, which understates the entropy of what is loosely bound.", "°C": [200, 300, 400], "forward": {"rev-vdW-DF2_zero_point_change_to_the_top_eV": -0.02, "rev-vdW-DF2_prefactor_over_the_top_at_300_°C_per_s": "3.8e+12", "log10_rate_constant_per_s": {"rev-vdW-DF2": [4.1, 5.6, 6.7], "r²SCAN+rVV10": [2.3, 4.1, 5.4], "optB88-vdW": [3.9, 5.4, 6.5], "RPBE": [4.8, 6.2, 7.2], "range": [2.5, 2.1, 1.8], "range_without_RPBE": [1.8, 1.5, 1.3]}}, "backward": {"rev-vdW-DF2_zero_point_change_to_the_top_eV": -0.01, "rev-vdW-DF2_prefactor_over_the_top_at_300_°C_per_s": "4.5e+12", "log10_rate_constant_per_s": {"rev-vdW-DF2": [5.7, 7.0, 7.8], "r²SCAN+rVV10": [5.5, 6.8, 7.7], "optB88-vdW": [6.0, 7.2, 8.0], "RPBE": [4.4, 5.8, 6.9], "range": [1.6, 1.4, 1.1], "range_without_RPBE": [0.5, 0.4, 0.3]}}, "from_the_gas": {"about": "Of an ideal gas that is trapped at every collision, and then either leaves or takes this step, on 15 sites a nm².", "collisions_per_site_and_s_at_10_Pa": [4500.0, 4100.0, 3800.0], "log10_chance_per_collision": {"rev-vdW-DF2": [0.0, 0.0, 0.0], "r²SCAN+rVV10": [0.0, 0.0, 0.0], "optB88-vdW": [0.0, 0.0, 0.0], "RPBE": [-4.8, -5.5, -5.9], "range": [4.8, 5.5, 5.9], "range_without_RPBE": [0.0, 0.0, 0.0]}}}, "in_rev-vdW-DF2": {"apart": {"Al(N(CH3)2)2(hfac)*": "Al to 2 Al and 1 Cu; N to 1 Al; O to 1 Al (×2); C to 1 Al", "Al(N(CH3)2)2*": "Al to 3 Al and 2 Cu; N to 1 Al (×2)", "hfac*": "O to 1 Al (×2); C to 1 Al"}, "along_the_path": {"before": {"eV_against_the_top_on_the_structures_mesh": -0.28, "parting_Al1–O25_Å": 1.88, "bonded": "Al to 3 Al and 1 Cu; N to 1 Al (×2); O to 1 Al (×2); C to 1 Al"}, "top": {"eV_against_the_top_on_the_structures_mesh": 0.0, "parting_Al1–O25_Å": 2.69, "bonded": "Al to 2 Al and 1 Cu; N to 1 Al (×2); O to 1 Al (×2); C to 1 Al"}, "after": {"eV_against_the_top_on_the_structures_mesh": -0.06, "parting_Al1–O25_Å": 3.4, "bonded": "Al to 2 Al and 1 Cu; N to 1 Al (×2); O to 1 Al (×2); C to 1 Al"}}, "at_the_top": {"bonds_to_the_slab_Å": {"Al1–Cu(s)": [2.29], "Al1–Al(s)": [2.7, 2.77], "N6–Al(s)": [2.11], "N15–Al(s)": [2.09], "O20–Al(s)": [1.79], "C21–Al(s)": [2.16], "O25–Al(s)": [1.83]}, "own_bonds_Å": {"Al1–N6": 1.96, "C2–N6": 1.48, "N6–C7": 1.49, "Al1–N15": 1.94, "C11–N15": 1.48, "N15–C16": 1.49, "O20–C21": 1.41, "C21–C22": 1.48, "C22–C24": 1.35, "C24–O25": 1.36, "C24–C26": 1.51, "C26–F27": 1.35, "C26–F28": 1.37, "C26–F29": 1.38, "C21–C30": 1.53, "C30–F31": 1.36, "C30–F32": 1.37, "C30–F33": 1.37}, "bader_charge_e": -2.22, "bader_charges_e": {"Al1": 2.0, "C2": 0.3, "N6": -1.5, "C7": 0.26, "C11": 0.3, "N15": -1.51, "C16": 0.28, "O20": -1.32, "C21": 0.1, "C22": -0.04, "C24": 0.56, "O25": -1.36, "C26": 1.67, "F27": -0.64, "F28": -0.63, "F29": -0.65, "C30": 1.66, "F31": -0.65, "F32": -0.67, "F33": -0.62}, "work_function_eV": {"clean": 4.1, "with_it": 4.0}, "d_band_centre_of_the_bonded_atoms_when_clean_eV": -3.42, "largest_move_of_a_slab_atom_Å": 0.46, "wavenumbers_cm-1": "50i 37 47 54 58 70 81 85 102 113 121 137 153 154 162 182 194 207 221 225 233 237 248 256 263 274 292 308 315 325 344 358 364 375 402 421 454 471 493 507 508 537 548 596 609 655 678 714 777 837 864 871 885 949 1002 1007 1009 1010 1043 1058 1073 1077 1080 1085 1095 1132 1135 1146 1159 1201 1202 1242 1334 1382 1389 1401 1411 1418 1425 1430 1435 1438 1447 1450 1456 1628 2901 2905 2905 2915 2955 2960 2965 2970 3002 3004 3020 3066 3092", "structure_Å": "Al1 0.00 0.00 1.84; C2 -2.68 1.10 2.83; H3 -3.22 0.40 2.18; H4 -3.25 2.04 2.85; H5 -2.65 0.69 3.86; N6 -1.32 1.36 2.31; C7 -0.71 2.44 3.15; H8 -0.75 2.16 4.21; H9 0.33 2.62 2.87; H10 -1.28 3.38 3.02; C11 -1.84 -2.14 2.64; H12 -2.07 -3.21 2.51; H13 -2.58 -1.58 2.05; H14 -1.97 -1.88 3.71; N15 -0.47 -1.85 2.19; C16 0.45 -2.70 2.99; H17 1.49 -2.56 2.67; H18 0.37 -2.45 4.06; H19 0.18 -3.76 2.85; O20 2.33 2.36 1.81; C21 3.70 2.21 2.11; C22 4.10 1.00 2.87; H23 4.95 1.14 3.54; C24 3.61 -0.25 2.79; O25 2.60 -0.66 1.98; C26 4.18 -1.36 3.63; F27 5.24 -0.99 4.38; F28 3.25 -1.88 4.48; F29 4.59 -2.42 2.85; C30 4.10 3.42 2.96; F31 5.45 3.52 3.13; F32 3.67 4.61 2.44; F33 3.56 3.38 4.21; Cu(s) 0.63 0.38 -0.33; Al(s) -0.09 -2.10 0.14; Al(s) -1.30 1.88 0.27; Al(s) 1.57 2.68 0.22; Al(s) 4.84 1.93 0.30; Al(s) 2.64 -1.00 0.18"}}, "notes": ["Whatever has over nine atoms other than H is in a wider cell than the rest. Each energy is taken against its own cell's clean slab.", "No barrier was sought between the gas and its adsorbed state."], "run_times": ["a search for a fragment's poses with the learned potential PET-MAD (171 atoms): 1,943 s on 16 vCPUs (Intel Xeon).", "a search for a step's saddles with the learned potential PET-MAD (171 atoms): 3,022 s on 16 vCPUs (AMD EPYC).", "rev-vdW-DF2 search for a saddle and its ends in our DFT code, with the learned potential PET-MAD choosing the steps (171 atoms): 1,015 s on 16 vCPUs (AMD EPYC).", "rev-vdW-DF2 relaxation of a slab in our DFT code (138 atoms): 83 s on 16 vCPUs (AMD EPYC).", "rev-vdW-DF2 single point on a slab in our DFT code, with a search for lower electronic states, 3 runs (138 to 171 atoms): 58 to 1,519 s each on 16 vCPUs (AMD EPYC, Intel Xeon).", "r²SCAN+rVV10 single point on a slab in our DFT code, with a search for lower electronic states, 2 runs (138 to 171 atoms): 311 to 348 s each on 16 vCPUs (AMD EPYC).", "optB88-vdW single point on a slab in our DFT code, with a search for lower electronic states, 2 runs (138 to 171 atoms): 238 to 291 s each on 16 vCPUs (Intel Xeon).", "RPBE single point on a slab in our DFT code, with a search for lower electronic states, 2 runs (138 to 171 atoms): 148 to 166 s each on 16 vCPUs (Intel Xeon).", "searches for saddles and their ends with a learned potential, and not DFT (171 atoms): 45 s on one shared H100.", "rev-vdW-DF2 force constants of an adsorbate by finite differences in our DFT code, 6 runs (171 atoms): 1,538 to 2,540 s each on 16 vCPUs (AMD EPYC, Intel Xeon)."]}